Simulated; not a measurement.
{"formula": "Ca3Au2Pb3", "space_group": "P-62m", "property": "optical response and colour of a metal", "method": {"name": "r²SCAN", "program": "dft", "known_error": "In our tests on 21 metals, its reflectance near 633 nm missed the measured one by 4 percentage points in the median, but by 19 to 28 in copper, TiN and AuAl₂, and in an earlier test by 38 in VN."}, "notes": ["The spectrum is that of independent particles, without local fields or spin–orbit coupling. The free electrons' damping isn't calculated, but taken as 0.1 eV. The transitions between bands are smeared by 0.1 eV, and their lifetimes, which would smooth peaks and dips, are left out.", "r²SCAN puts the filled d bands of Au too high, so any transitions from them begin too low, in a true metal by some tenths of an eV.", "The lowest plasmon is taken as the first energy at which ε₁ rises through zero with an ε₂ under 2, or under 5 if that zero is sharp. The strongest peak of energy loss can lie far higher."], "values": {"unscreened_plasma_energy_of_free_electrons_eV": 4.83, "least_unscreened_plasma_energy_over_polarisations_eV": 3.74, "polarisation_of_plasmon_and_onset": "along c", "lowest_plasmon_eV": 2.56, "interband_onset_eV": null, "width_of_clear_window_above_plasmon_eV": 0.0, "reflectance_percent": {"450 nm": 52, "550 nm": 65, "633 nm": 76, "650 nm": 76}, "permittivity_at_633_nm": {"ε1": -13, "ε2": 16}, "dip_in_reflectance": {"wavelength_nm": 470, "reflectance_percent": 49}, "interband_ε2": {"0.5 eV": 41, "0.75 eV": 28, "1 eV": 44, "1.25 eV": 38, "1.5 eV": 30, "2 eV": 15, "3 eV": 8.5, "5 eV": 5.8}, "plasmonic_quality_−ε1/ε2_at_633_nm": 0.81, "colour_CIELAB": {"L*": 85, "a*": 5, "b*": 13, "C*": 14}, "sunlight_absorbed_by_an_opaque_piece_percent": 30, "daylight_through_a_10_nm_film_percent": 41, "width_of_hyperbolic_range_eV": 0.0, "absorption_of_a_small_sphere_in_water_um2_per_um3": {"400 to 700 nm": 23, "700 to 1350 nm": 2.7}, "mean_interband_ε2_from_800_to_2500_nm": 35}, "structure": {"cell": {"a": 8.103, "c": 3.736}, "sites": [["Ca", "3f", 0.3967, 0, 0], ["Au", "2d", "1/3", "2/3", 0.5], ["Pb", "3g", 0.7483, 0, 0.5]], "relaxed_in": "r²SCAN", "starting_structure": "a calculated one from the Alexandria database"}, "ground_state": {"method": "r²SCAN", "program": "dft", "energy_above_hull_meV_per_atom": 3, "magnetic_order": "none"}, "notes_on_the_results": {"notes": ["A reflectance is a flat surface's at normal incidence, and the colour is that of its mirror reflection in daylight. They and ε are means over polarisations. The film is free-standing, and the sunlight is AM1.5G. The sphere is far smaller than the wavelength, and a value for a range is a mean over photon energy. The dip is the lowest clear local minimum from 390 to 750 nm, and its place is only rough.", "The crystal is so anisotropic that the film is calculated from the whole tensor of ε, and not from its mean. The film's value is the daylight that passes through flat grains which are much wider than the wavelength, averaged over all their orientations, for unpolarised light that falls face on. A single crystal 10 nm thick would pass 21 to 48%, depending on its orientation. A film whose grains are far smaller than its thickness would pass 33%, by Bruggeman's effective medium. We haven't tested either model of the grains against a measured film, and grains of a size between them can give a value outside both.", "The free electrons' plasma energy is 4.83 eV (3.7 across c and 6.5 along c). The plasmon is given for light polarised along c, where the crystal conducts best. With the transitions between bands, the lowest plasmon lies at 2.56 eV, where that polarisation's ε₁ rises through zero and ε₂, with the free electrons' part, is 2.0. By axis, the lowest plasmons are: none under 8 eV (a zero at 0.56 eV is too damped) across c and 2.56 eV along c.", "Up to 8 eV, the mean ε₂ of the transitions between bands has a local peak of 44 at 1.0 eV. For light polarised along c, the ε₂ of the transitions between bands is already over 1 at 0.3 eV, the lowest energy that is looked at, so no onset is given. It is over 1 at the plasmon, so no clear window, in which it would stay under 1, opens there.", "At 633 nm, by axis, ε is −16 + 24i across c and −8.4 + 2.0i along c. Depending on the polarisation, it reflects 71% across c and 87% along c, a contrast of 16 points.", "Between 0.5 and 5 eV, a small sphere of it in water absorbs with its most prominent peak at 2.24 eV, where its cross-section for each volume is 50 μm² per μm³ and ε is −3.6 + 1.9i for the polarisation that absorbs most. By 5 eV that cross-section has risen further, to 86. The sphere's plasmon needs ε₁ near −3.5 and a small ε₂.", "From 2.56 eV to 3.43 eV, ε₁ is negative for one polarisation and positive for another, and that is the widest of several such stretches. But to count as hyperbolic it has to be larger in size than ε₂ in both, and no such range is 0.05 eV wide. Within that stretch it comes nearest at 2.83 eV, where ε is −11 + 11i across c and 4.4 + 4.3i along c."]}, "run_times": {"this_property": ["r²SCAN single point with independent-particle optics (8 atoms, 324 k-points, 131 bands, k·p interpolation between the k-points): 74 s on 4 vCPUs (Intel Xeon)."]}}